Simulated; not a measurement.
{"formula": "Tl2PtCl6", "space_group": "Fm-3m", "property": "electric field gradients and quadrupole couplings", "method": {"name": "r²SCAN+rVV10", "program": "dft", "known_error": "In our tests on 74 crystals, 83 quadrupole couplings of various elements lay typically 10% from the measured ones, and within 25% four times in five, though small ones can be far off."}, "notes": ["The gradients are for atoms at rest. Vzz is the tensor's principal value of largest size. A coupling is the size of eQVzz/h, for the isotope's tabulated quadrupole moment Q (Stone, IAEA, INDC(NDS)-0833, 2021).", "Spin–orbit coupling is left out, which can move the gradients at and beside Tl and Pt. In our tests it moved some heavy elements' by next to nothing, and Bi's in Bi₂Se₃ by over half.", "The remaining notes are on the crystal's structure and ground state.", "In our tests on compounds of Rh, Ir, Pd, Pt or Au with oxygen or a halogen, the gap in r²SCAN+rVV10 was typically 30 to 50% narrower than HSE06's, which may itself be too wide."], "values": {"sites": {"Tl": {"Vzz_1e21_V_per_m2": 0.0}, "Pt": {"Vzz_1e21_V_per_m2": 0.0}, "Cl": {"Vzz_1e21_V_per_m2": 25.8, "asymmetry": 0.0, "Vzz_axis": "along ⟨100⟩ (towards a neighbouring Pt)", "isotope": "35Cl", "quadrupole_coupling_size_MHz": 51.0, "highest_NQR_line_MHz": 25.5}}}, "structure": {"cell": {"a": 9.694}, "sites": [["Tl", "8c", 0.25, 0.25, 0.25], ["Pt", "4a", 0, 0, 0], ["Cl", "24e", 0.2399, 0, 0]], "relaxed_in": "r²SCAN+rVV10", "starting_structure": "a measured one from the Crystallography Open Database"}, "ground_state": {"method": "r²SCAN+rVV10", "program": "dft", "energy_above_hull_meV_per_atom": 0, "magnetic_order": "none"}, "notes_on_the_results": {"notes": ["Among the atoms of Cl, Vzz lies along 3 different directions.", "By Löwdin's projections, Cl's p orbital along the axis of Vzz holds 1.52 electrons, and the two across it 1.90 each on average. These counts move charge from anions to cations, so they compare only between sites with like neighbours, and to about 0.03 electron. In our tests such counts followed large changes of a gradient, but not always those of about 10%."]}, "run_times": {"this_property": ["r²SCAN+rVV10 single point with electric field gradients (9 atoms, 6×6×6 k-mesh): 8 s on 4 vCPUs (AMD EPYC).", "r²SCAN+rVV10 single point (9 atoms, 6×6×6 k-mesh): 9 s on 4 vCPUs (AMD EPYC).", "Together these used 68 vCPU-seconds."]}}